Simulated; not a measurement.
{"formula": "Sr5Al6", "space_group": "P-6m2", "property": "orbital make-up of the electronic states", "method": {"name": "r²SCAN, with Löwdin's projections of the states", "program": "our DFT code", "known_error": "In our tests on 61 crystals, our DFT code and VASP agreed within 0.05 eV on a centre and 1 point on a share nine times in ten, but another choice of orbitals often changes a share by 10 to 60% of itself, and typically moves a centre by 0.1 eV, or by 0.3 for an early metal's d and 0.7 for a metal's p."}, "notes": ["Our DFT code projects the states on free atoms' orbitals, made orthogonal by Löwdin's method, and our own script averages over energy, so counts and shares are approximate.", "A shell's centre is the mean energy of the middle 80% of its filled states, over all its element's atoms, and its marks are the means around their 10% and 90% points. Its count includes its share of the bonds, so a formally empty shell has one too.", "Energies are from the Fermi level, and states are counted down to −17 eV. A shell may have gaps between its marks, so its centre is a mean and needn't be a level. Weight in a distant band can pull a mark far out, and the centre too.", "Densities of states are of both spins, and are converged to about 5%, except beside narrow peaks and in dips. Those at the Fermi level are averaged over about 0.1 eV, so beside a steep edge they take in its tail.", "The rest of the states lies in shells that aren't named, such as most elements' outer s, or in no orbital, as between the atoms. Most metals' empty p shells aren't projected on, so their neighbours' counts and shares take in part of that weight.", "The empty d shell of Sr is projected on for the shares, and not for the counts.", "The d shell of Sr is wide enough to take in part of the neighbours' states, so its weight at the Fermi level can be too high."], "structure": {"cell": {"a": 5.836, "c": 10.794}, "sites": [["Sr", "1a", 0, 0, 0], ["Sr", "2h", "1/3", "2/3", 0.3267], ["Sr", "2i", "2/3", "1/3", 0.192], ["Al", "1c", "1/3", "2/3", 0], ["Al", "2g", 0, 0, 0.3074], ["Al", "3k", 0.8274, 0.1726, 0.5]], "relaxed_in": "r²SCAN", "starting_structure": "a calculated one from the Alexandria database"}, "values": {"filled_shells": {"Al 3p": {"electrons_per_atom": 2.7, "centre_eV": -1.9, "lower_mark_eV": -5.5, "upper_mark_eV": -0.3}}, "states_at_the_fermi_level_per_eV_per_atom": 0.58, "mean_states_per_eV_per_atom_in_ranges_from_the_fermi_level": {"−1.5 to 0 eV": 0.67, "−0.3 to 0 eV": 0.7, "0 to 0.3 eV": 0.49, "0 to 1.5 eV": 0.47}, "shares_at_the_fermi_level_percent": {"Al 3p": 53, "Sr 4d": 39, "the rest": 8}, "states_at_the_fermi_level_per_eV_per_atom_of_its_element": {"Sr 4d": 0.5, "Al 3p": 0.56}}, "ground_state": {"method": "r²SCAN", "program": "our DFT code", "energy_above_hull_meV_per_atom": 20, "magnetic_order": "none"}, "notes_on_the_results": {"notes": ["Within 1.5 eV of the Fermi level the density of states, per eV and atom and averaged over about 0.1 eV, is highest (0.99) at −1.30 eV. It stays above half of that from −1.63 to −0.88 eV, which reaches beyond those 1.5 eV. Within 1.5 eV of the Fermi level it is lowest (0.15) at +0.50 eV."]}, "run_times": {"this_property": ["Our DFT code, r²SCAN single point with density of states, 2 runs (11 atoms, 196 k-points, 1,014-point k-mesh for the density of states): 18 to 23 s each on 16 vCPUs (AMD EPYC).", "Of these, the runs added for the analysis of the shells (methods run: r²SCAN) used 4.8 vCPU-minutes.", "Of these, the runs added for the analysis of the Fermi level (methods run: r²SCAN) used 6.1 vCPU-minutes.", "A calculation may also rest on runs that weren't added for it."]}}